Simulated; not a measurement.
{"formula": "SrZnGa2Al", "space_group": "I-4m2", "property": "electric field gradients and quadrupole couplings", "method": {"name": "r²SCAN", "program": "dft", "known_error": "In our tests on 74 crystals, 83 quadrupole couplings of various elements lay typically 10% from the measured ones, and within 25% four times in five, though small ones can be far off."}, "notes": ["The gradients are for atoms at rest. Vzz is the tensor's principal value of largest size. A coupling is the size of eQVzz/h, for the isotope's tabulated quadrupole moment Q (Stone, IAEA, INDC(NDS)-0833, 2021)."], "caution": "Some of these results are doubtful; see the notes after them.", "values": {"sites": {"Sr": {"Vzz_1e21_V_per_m2": 2.16, "asymmetry": 0.0, "isotope": "87Sr", "quadrupole_coupling_size_MHz": 16.0, "highest_NQR_line_MHz": 2.66}, "Zn": {"Vzz_1e21_V_per_m2": -3.22, "asymmetry": 0.0, "isotope": "67Zn", "quadrupole_coupling_size_MHz": 9.5, "highest_NQR_line_MHz": 2.85}, "Ga": {"Vzz_1e21_V_per_m2": 1.43, "asymmetry": 0.14, "isotope": "69Ga", "quadrupole_coupling_size_MHz": 5.93, "highest_NQR_line_MHz": 2.97}, "Al": {"Vzz_1e21_V_per_m2": -1.85, "asymmetry": 0.0, "Vzz_axis": "along c", "isotope": "27Al", "quadrupole_coupling_size_MHz": 6.56, "highest_NQR_line_MHz": 1.97}}}, "structure": {"cell": {"a": 4.286, "c": 11.111}, "sites": [["Sr", "2a", 0, 0, 0], ["Zn", "2c", 0, 0.5, 0.25], ["Ga", "4e", 0, 0, 0.3847], ["Al", "2d", 0, 0.5, 0.75]], "relaxed_in": "r²SCAN", "starting_structure": "a calculated one from the Alexandria database"}, "ground_state": {"method": "r²SCAN", "program": "dft", "energy_above_hull_meV_per_atom": 0, "magnetic_order": "none"}, "notes_on_the_results": {"notes": ["By Löwdin's projections, Al's p orbital along the axis of Vzz holds 0.77 electrons, and the two across it 0.73 each on average. These counts move charge from anions to cations, so they compare only between sites with like neighbours, and to about 0.03 electron. In our tests an imbalance of under 0.2 electron followed the gradient poorly.", "At Sr, Zn and Ga, a coarser mesh of k-points may change the gradient by up to a quarter, or by 0.04 × 10²¹ V/m² where it is small."]}, "run_times": {"this_property": ["r²SCAN single point with electric field gradients, 2 runs (5 atoms): 37 s (1,944 k-points) and 66 s (4,000 k-points) on 4 vCPUs (AMD EPYC).", "r²SCAN single point (5 atoms, 864 k-points): 19 s on 4 vCPUs (AMD EPYC).", "Together these used 8.1 vCPU-minutes."]}}